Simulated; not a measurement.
{"formula": "NiMnSbO6", "space_group": "P-31c", "property": "Mössbauer parameters", "of": {"nucleus": "121Sb"}, "method": {"name": "r²SCAN", "program": "dft", "known_error": "In our tests its isomer shifts missed 16 measured ones by 0.5 mm/s on average, and its quadrupole couplings missed 83 measured ones of various elements, three of them Sb's, by 10% in the median."}, "notes": ["The parameters are for atoms at rest. Velocities are for the γ ray of 37.13 keV. They are calculated without the U, on the structure and in the magnetic order that r²SCAN+U gave. The coupling is eQVzz, for the ground level's tabulated quadrupole moment Q of −543 mb (Stone, IAEA, INDC(NDS)-0833, 2021).", "The hyperfine field rests on the calculated magnetic order, leaves out its orbital and dipolar parts, and isn't given as a value. At Sb in Pd₂MnSb it was 15% too large (Phys. Rev. C 13, OSTI 7362589).", "The isomer shift is against InSb, from the density at the nucleus by a straight line that is fitted to the measured shifts of 16 sites. In our tests that line put InSb itself at +0.47 mm/s, and not at zero. How well it ranks similar crystals hasn't been tested.", "Spin–orbit coupling is left out, which can move the gradients at and beside Sb. In our tests it moved some heavy elements' by next to nothing, and Bi's in Bi₂Se₃ by over half.", "The gradients are those of the magnetic state, whose order, uneven filling of the orbitals or slight distortion can give a site a gradient or an asymmetry that the structure's symmetry forbids.", "The remaining notes are on the crystal's structure and ground state.", "r²SCAN+U can choose the wrong magnetic order, or give one to a crystal that really has none."], "caution": "The crystal's structure or ground state is in some doubt; see the notes after the results.", "values": {"sites": {"Sb": {"isomer_shift_mm_per_s": 7.65, "quadrupole_coupling_mm_per_s": -2.78, "Vzz_1e21_V_per_m2": 6.34, "asymmetry": 0, "Vzz_axis": "along c", "contact_hyperfine_field_T": null}}}, "structure": {"cell": {"a": 5.031, "c": 8.563}, "sites": [["Ni", "2b", 0, 0, 0], ["Mn", "2c", "1/3", "2/3", 0.25], ["Sb", "2d", "2/3", "1/3", 0.25], ["O", "12i", 0.0134, 0.3553, 0.1296]], "relaxed_in": "r²SCAN+U (U = 2.4 eV on Ni and 1.7 eV on Mn)", "starting_structure": "a calculated one from the Alexandria database"}, "ground_state": {"method": "r²SCAN+U", "program": "dft", "energy_above_hull_meV_per_atom": 154, "magnetic_order": "ferrimagnetic"}, "notes_on_the_results": {"notes": ["At Sb the calculation gives a contact hyperfine field of size 38.9 T.", "By Löwdin's projections, Sb's valence shell holds 1.00 s and 1.76 p electrons, of which the p orbital along the axis of Vzz holds 0.57 electrons, and the two across it 0.59 each on average. These counts move charge from anions to cations, so they compare only between sites with like neighbours, and to about 0.03 electron. In our tests an imbalance of under 0.2 electron followed the gradient poorly. In a few test crystals an s electron was worth about −19 mm/s of shift, and a p electron +1.", "The remaining notes are on the crystal's structure and ground state.", "The Mn ions lie on a symmetry axis and, by a rough count from the net moment, may have their d level partly filled, and no run started from a Jahn–Teller distortion that alternates from ion to ion. So r²SCAN+U could have missed a gap that needs such a distortion, or an order of the orbitals or charges.", "The electrons with a U may settle in several states, and this is the lowest that a search found in this cell.", "The crystal comes out as a metal with its U, which suits insulators: a U favours moments, and an order of charges or orbitals that would open a gap can be missed."]}, "run_times": {"this_property": ["r²SCAN single point (18 atoms, 75 k-points, spin-polarised): 26 s on 4 vCPUs (AMD EPYC).", "r²SCAN single point, 2 runs (18 atoms, 600 k-points, spin-polarised): 37 to 42 s each on 16 vCPUs (AMD EPYC).", "r²SCAN single point with electric field gradients, 2 runs (18 atoms, spin-polarised): 20 s (600 k-points) and 63 s (1,296 k-points) on 16 vCPUs (AMD EPYC).", "Together these used 45 vCPU-minutes."]}}